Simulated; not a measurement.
{"formula": "AcCl3", "space_group": "P6_3/m", "property": "point defect", "of": {"defect": "interstitial Cu"}, "method": {"name": "r²SCAN+rVV10 supercell at one k-point, searched from several starting structures in PBEsol, corrected for its size, and set against HSE06's band edges", "program": "VASP 6.6.1, with our DFT code for the band edges and the permittivity, our DFT code for the search for higher spins, and pydefect 0.10.1 for the correction", "known_error": "Twenty-nine levels of Ti to Cu, nearly all in tetrahedral semiconductors, were 0.2 eV from measured ones on average, but both in gaps of over 3.5 eV were 0.8 too high; formation energies were 0.5 eV off for Schottky and Frenkel pairs, nearly all in halides, and a like calculation of neutral oxygen vacancies was 0.8 eV off."}, "notes": ["Charges from +3 to −3 were calculated, in a supercell of 48 atoms whose images lie 11.9 Å apart. There, at one mean-value k-point, away from Γ, VASP relaxed 16 defect structures with PBEsol, and then, with r²SCAN+rVV10, the best at each charge that the defect held. A relaxation stops, often at its first step in the second functional, once it is predicted to gain under 4 meV more in the first or 8 meV in the second, and that gain is counted. One that runs out of steps may have up to 50 meV left. The size correction (after Kumagai and Oba) uses a static permittivity of 7.0 to 9.3 by axis.", "Where Cu has a partly filled d or f shell, its levels are less sure, since r²SCAN misplaces such a shell.", "The remaining notes are on the crystal's structure and ground state.", "The gap of a halide in r²SCAN+rVV10 is typically 25 to 35% too narrow, by our tests."], "caution": "Some of these results are doubtful; see the notes after them.", "structure": {"cell": {"a": 7.615, "c": 4.553}, "sites": [["Ac", "2c", "1/3", "2/3", 0.25], ["Cl", "6h", 0.3861, 0.0867, 0.25]], "relaxed_in": "r²SCAN+rVV10", "starting_structure": "a measured one from the Crystallography Open Database"}, "values": {"host_band_gap_eV": 6.37, "stable_charges": [2, 1, -1], "further_charges_may_be_stable": true, "transition_levels": [{"charges": "+2/+1", "above_valence_band_eV": 1.22, "below_conduction_band_eV": 5.15}, {"charges": "+1/-1", "above_valence_band_eV": 5.46, "below_conduction_band_eV": 0.91}], "formation_energy_with_fermi_level_at_valence_band_top_eV": {"+2": -3.13, "+1": -1.91, "0": 3.63, "-1": 9.01, "-2": 15.54}, "formation_energy_with_fermi_level_in_mid_gap_eV": 1.27, "growth_for_these_energies": {"favours_the_defect": "most", "chemical_potentials_from_elements_at_0_K_eV": {"Cu": 0.0}, "in_equilibrium_with": ["elemental Cu"]}, "unpaired_electrons": {"+2": 1, "+1": 0, "-1": 0}, "capture_of_a_carrier": {"charge_before": 2, "captures": "electron", "zero_phonon_line_eV": 5.15, "relaxation_energy_eV": null, "mean_phonon_energy_meV": null, "huang_rhys_factor": null, "classical_barrier_to_nonradiative_capture_eV": null, "emission_peak_if_radiative_eV": null, "emission_width_at_300_K_eV": null}}, "ground_state": {"method": "r²SCAN+rVV10", "program": "our DFT code", "energy_above_hull_meV_per_atom": 0, "magnetic_order": "none"}, "notes_on_the_results": {"notes": ["Aligned by the mean electrostatic potential, HSE06's valence-band top lies 0.57 eV below r²SCAN+rVV10's, and its conduction-band bottom 0.22 eV above r²SCAN+rVV10's, whose gap is 5.58 eV with the supercell's settings. These values leave out spin–orbit coupling, which narrows the ground state's gap by 0.05 eV. Unless it is said below, a deep level stays put while those edges move, so its depth changes by that edge's shift.", "The level (+1/−1) takes more than one electron at once, but there the charge 0 lies 0.08 eV higher, so near that a negative U isn't shown.", "At a charge of +1, it has 2 Cl at 2.18 Å. At a charge of +2, with one unpaired electron and 60% of the atoms' spin on one Cu, it has 4 Cl at 2.21 to 2.29 Å. At a charge of −1, it has 1 Cl at 2.25 Å.", "Where a closed shell's last filled and first empty orbitals lay close in energy and were at least partly localised, our DFT code relaxed it in r²SCAN+rVV10 both without spin and as a triplet. For the charge of +3, where they lay 0.15 eV apart, the triplet puts a hole into the valence band, and so isn't counted as a state of the defect; its total energy is 0.10 eV lower than the closed shell's. With the true, wider gap the defect might hold such a triplet, so the spin at +3 is unsure in r²SCAN+rVV10. For the charge of −3, where they lay 0.27 eV apart, the triplet was then relaxed in VASP too, and there it lies no higher or lower than the closed shell. So the spin at −3 is unsure in r²SCAN+rVV10. No state with opposed spins and no net moment was sought.", "At a charge of +2 the defect can capture an electron from the conduction-band bottom, which frees 5.15 eV. The energy that the atoms then give to phonons is too sensitive to the small forces that were left on the initial structure, so it isn't given, and nor is what follows from it. Any error in HSE06's gap passes into these energies. Transitions within Cu's own d or f shells weren't calculated.", "This method gives each carrier all of its band edge's move from r²SCAN to HSE06, or none of it, though a carrier may really take a part. Carriers that several atoms near the defect share are given none, which may leave the calculated state too low at a charge of +3. So the energy at a charge of +3 turns on that, and isn't settled.", "These numbers aren't settled, and are only for information. With the Fermi level at the valence-band top, the formation energy came out at −2.70 eV at a charge of +3.", "With the Fermi level at the valence-band top, the formation energy is 22.88 eV at a charge of −3. By these runs that charge is never stable, and in a larger cell the defect may not keep it.", "With the Fermi level less than 1.91 eV above the valence-band top its energy is below zero, so it would form until it had pushed the Fermi level back.", "Each charge's spin was chosen at a k-point that splits degenerate levels, and in PBEsol unless another came close there or a triplet was run as above, so a higher one may be the true one. Only its likeliest places were calculated, so a lower one may have been missed. Only the nearest neighbours are listed, so longer bonds may be left out. HSE06 often makes so wide a gap too narrow, by a few tenths of an eV or, in the widest, by over 2 eV, so levels may lie further from one edge or both than is given, and one just inside the true gap may be missed. The edges' error also passes into the formation energies of charged states, and of those with a shallow or localised carrier.", "The remaining notes are on the crystal's structure and ground state.", "Learned potentials relaxed some other structures of this formula and put them higher, and DFT didn't calculate them, so one may still be lower."]}, "run_times": {"this_property": ["Our DFT code, r²SCAN single point, 2 runs (8 atoms): 4 s (45 k-points) and 9 s (200 k-points) on 4 vCPUs (AMD EPYC).", "Our DFT code, r²SCAN single point with band energies, 3 runs (8 atoms): from 4 s (45 k-points, bands at 11 k-points) to 10 s (112 k-points, bands at 4 k-points) on 4 vCPUs (AMD EPYC), summing to 23 s.", "Our DFT code, HSE06 single point with band energies (8 atoms, 36 k-points, bands at 1 k-point): 40 s on 16 vCPUs (AMD EPYC).", "Our DFT code, r²SCAN DFPT Γ-point phonons, permittivity and Born charges with their ground state (8 atoms, 45 k-points, 96-point k-mesh for the field's response in a reduced basis, 640-point k-mesh for the sum of the electric susceptibility): 2.0 min on 16 vCPUs (AMD EPYC).", "pydefect, finite-size charge corrections, 25 runs: 1 to 4 s each on 4 vCPUs, summing to 53 s.", "Our DFT code, r²SCAN+rVV10 relaxation of a supercell's atoms, to compare its spins, 4 runs (49 atoms, 1 k-point): from 59 s (2 steps) to 6.5 min (spin-polarised, 4 steps) on 4 vCPUs (Intel Xeon), summing to 12 min.", "Its runs, timed or not, include those on the perfect crystal, and any on an element, but not those behind its hull of competing phases."]}}